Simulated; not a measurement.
{"formula": "Ca(OH)Cl", "space_group": "P6_3mc", "property": "infrared spectrum", "method": {"name": "r²SCAN, from the harmonic vibrations at Γ and the Born charges", "program": "dft", "known_error": "In our tests of r²SCAN on 200 measured infrared and Raman lines of 41 crystals, half of the frequencies were within 1.6% and nine in ten within 7%, soft ones worst, but no intensity was compared with a measurement."}, "notes": ["By symmetry, the optical modes are 4E2, seen in Raman spectra alone; 3A1 + 3E1, seen in both Raman and infrared spectra; and 4B1, seen in neither.", "Only a few kinds of bond are examined in naming a mode's motion, so it may also stretch others.", "The lines are at their harmonic, transverse frequencies. Stability away from Γ wasn't calculated. Intensities are areas, averaged over directions and for a mole of the formula as it's written. A relative one has the largest as 100, and is null where symmetry forbids the line. Brackets give the direction of the field that is absorbed. Only the main shares of the kinetic energy are given.", "Harmonic stretches of bonds to H lie several per cent above the real ones.", "The remaining notes are on the crystal's structure and ground state.", "The gap in r²SCAN is typically 20 to 30% too narrow, by our tests."], "caution": "Some of these results are doubtful; see the notes after them.", "values": {"infrared_active_lines": 6, "strongest_line_cm-1": 659, "its_intensity_km_per_mol": 452, "total_intensity_km_per_mol": 1412, "highest_polar_longitudinal_frequency_cm-1": 3752, "lines": [{"frequency_cm-1": 70, "symmetry": "E2", "relative_intensity": null, "raman_active": true, "kinetic_energy": "Ca 50%, Cl 33%, O 16%"}, {"frequency_cm-1": 137, "symmetry": "E2", "relative_intensity": null, "raman_active": true, "kinetic_energy": "Cl 67%, Ca 23%"}, {"frequency_cm-1": 138, "symmetry": "B1", "relative_intensity": null, "raman_active": false, "kinetic_energy": "Ca 54%, Cl 30%, O 16%"}, {"frequency_cm-1": 152, "symmetry": "E1 (⊥ c)", "relative_intensity": 29, "raman_active": true, "kinetic_energy": "Cl 62%, Ca 29%"}, {"frequency_cm-1": 204, "symmetry": "A1 (∥ c)", "relative_intensity": 34, "raman_active": true, "kinetic_energy": "Cl 53%, Ca 47%"}, {"frequency_cm-1": 222, "symmetry": "B1", "relative_intensity": null, "raman_active": false, "kinetic_energy": "Cl 67%, O 18%"}, {"frequency_cm-1": 330, "symmetry": "A1 (∥ c)", "relative_intensity": 16, "raman_active": true, "kinetic_energy": "O 77%", "motion": "shifts OH groups"}, {"frequency_cm-1": 338, "symmetry": "E2", "relative_intensity": null, "raman_active": true, "kinetic_energy": "O 69%, Ca 27%", "motion": "shifts OH groups"}, {"frequency_cm-1": 339, "symmetry": "E1 (⊥ c)", "relative_intensity": 96, "raman_active": true, "kinetic_energy": "O 70%, Ca 27%", "motion": "shifts OH groups"}, {"frequency_cm-1": 381, "symmetry": "B1", "relative_intensity": null, "raman_active": false, "kinetic_energy": "O 60%, Ca 33%", "motion": "shifts OH groups"}, {"frequency_cm-1": 659, "symmetry": "E1 (⊥ c)", "relative_intensity": 100, "raman_active": true, "kinetic_energy": "H 95%", "motion": "turns OH groups"}, {"frequency_cm-1": 660, "symmetry": "E2", "relative_intensity": null, "raman_active": true, "kinetic_energy": "H 95%", "motion": "turns OH groups"}, {"frequency_cm-1": 3746, "symmetry": "A1 (∥ c)", "relative_intensity": 38, "raman_active": true, "kinetic_energy": "H 94%", "motion": "stretches O–H"}, {"frequency_cm-1": 3752, "symmetry": "B1", "relative_intensity": null, "raman_active": false, "kinetic_energy": "H 94%", "motion": "stretches O–H"}]}, "structure": {"cell": {"a": 3.866, "c": 9.81}, "sites": [["Ca", "2b", "1/3", "2/3", 0], ["O", "2a", 0, 0, 0.0667], ["H", "2a", 0, 0, 0.1652], ["Cl", "2b", "1/3", "2/3", 0.3164]], "relaxed_in": "r²SCAN", "starting_structure": "a calculated one from the Materials Project"}, "ground_state": {"method": "r²SCAN", "program": "dft", "energy_above_hull_meV_per_atom": 0, "magnetic_order": "none"}, "notes_on_the_results": {"notes": ["The second strongest line, at 339 cm⁻¹, is 96% as strong as the strongest, so a small error could make them change places.", "The Born charges, as means over directions and each element's atoms, are 2.33 for Ca, −1.57 for O, 0.39 for H and −1.15 for Cl."]}, "run_times": {"this_property": ["r²SCAN DFPT Γ-point phonons, permittivity and Born charges with their ground state (8 atoms, 108 k-points, further k-points of its own for the field's response): 23 s on 4 vCPUs (AMD EPYC)."]}}